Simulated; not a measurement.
{"step": "CH3CH2CH2* → CH3CHCH2* + H*", "face": "hexagonal MoSi₂(10-11)", "about": "Part of a network of reactions for the thermal atomic layer deposition of MoSi2 on itself. The slab was cut from the crystal at rev-vdW-DF2's lattice (a = 4.612, c = 6.600 Å), and is 6.8 Å thick, with its lowest 45% of atoms held and Si outermost. In rev-vdW-DF2 it had the lowest surface energy, by only 0.7%, of 24 endings of 6 low-index faces that aren't polar, each in its smallest cell, at chemical potentials midway between those of the film's equilibria with its two neighbouring solids. In rev-vdW-DF2's tests of this slab with Cl, CO and an adatom, a finer k-mesh than the energies' moved an energy of adsorption by up to 0.02 eV (1.5%), a wider cell (where the site was the same) by 0.02 eV (1.3%), and more held layers by 0.03 eV (2.0%), where the percentages are of those energies' mean size. The solid MoSi2 of a cycle's reactions is the usual form, against which this one's static energy is +0.028 eV an atom in rev-vdW-DF2. The film is taken to be this form of the crystal, though it may grow in another, or be amorphous.", "method": "Plane-wave PAW DFT in our DFT code. rev-vdW-DF2 made the structures and vibrations, from starts that learned potentials proposed, and r²SCAN+rVV10, optB88-vdW and RPBE are single points on those structures. optB88-vdW is close kin to rev-vdW-DF2, so their agreement shows little, and RPBE has no dispersion, so it binds large fragments too weakly. A star marks what is adsorbed. Each fragment is alone in its cell on a clean face, where a film that grows is crowded and rough. Energies are electronic, with no zero-point energy unless they say so. The slab is Mo18Si42, with its lowest 27 atoms held, in a cell of 1.07 nm² by 25 Å, with a dipole correction. Its k-mesh is 2×2 shifted for structures and 3×3 for energies, which are extrapolated from a Gaussian smearing of 0.2 eV. Each energy had a search for lower electronic states. rev-vdW-DF2's also tested for a magnet, and the other methods have spin only where it found one. Wavenumbers are with the slab held still, so by the reduced mass the stretch of a bond to one of its atoms is too low, by up to about half where that atom is much the lighter. Reactants and products are each at their lowest found, and apart, from runs that aren't among those timed here. Atoms count as bonded within 1.22 times the sum of their covalent radii plus 0.1 Å, and hollows of different stacking aren't told apart.", "search": "The learned potential PET-MAD began 18 scans and 40 guesses with the bonds half made, and refined the lowest, which it also tried at 24 other places. Another learned potential climbed from 32 copies of the lowest tops. DFT tried 2 of the lowest paths, and a lower one may exist. Moves between sites and conformers are taken to be faster than the step. One calculator jumped between all these structures, which is the likely cause of any warning on its trajectory's energy.", "known_errors": ["Against 15 barriers of small molecules on Ru, Rh, Ir and NiAl, derived from measurements (three are those of functionals that match molecular beams, one of them RPBE), the mean absolute error was 0.41 eV (46% of the mean size) in rev-vdW-DF2, 0.50 (55%) in r²SCAN+rVV10, 0.35 (39%) in optB88-vdW and 0.16 (18%) in RPBE. On average rev-vdW-DF2 put the 7 from the gas 0.56 eV (77%) too low, the 5 splittings on the surface 0.29 eV (31%) too low and the 3 recombinations 0.28 eV (22%) too high. In rev-vdW-DF2, 29 differences between them of over 0.2 eV (0.87 on average) were 58% off, and 86% had the right sign. So rev-vdW-DF2 missed our pass mark (0.2 eV and 25%, with differences under 50% off and 85% right in sign). RPBE met it. Trends between faces are barely tested. No measured case had a halogen, a precursor or a large ligand, or was on Mo or a silicide.", "A random 162 steps were searched again on PET-MAD alone, about three times as hard and from another seed. In rev-vdW-DF2 its top was over 0.1 eV lower (about 14% of a typical barrier) in 24, and that much higher in 11. Only 10 of the lower ones were converged saddles that lead to the products, and those were at most 0.5 eV lower.", "As a test of the program alone, VASP made r²SCAN+rVV10 single points on the same structures for 1099 steps of smaller fragments without spin. Its barriers differed from our DFT code's by a mean 0.004 eV (0.6% of their mean size), and by at most 0.03."], "outcome": "The top is a saddle that was converged on DFT's forces, with a negative curvature along its mode. DFT relaxations from its two sides gave the structures before and after it. Those could stop at 0.05 eV/Å, so either may be a shelf and no true minimum.", "top_above_the_reactants_eV": {"rev-vdW-DF2": 1.26, "r²SCAN+rVV10": 1.31, "optB88-vdW": 1.33, "RPBE": 1.61, "range": "0.35 eV, 25% of their mean size (0.07 eV without RPBE)"}, "reaction_energy_eV": {"rev-vdW-DF2": -0.17, "r²SCAN+rVV10": -0.28, "optB88-vdW": -0.13, "RPBE": -0.05, "range": "0.23 eV, 146% of their mean size (0.15 eV without RPBE)", "signs": "agree"}, "rates": {"about": "By transition-state theory, at kT/h over the highest in free energy of the top and the two sides, with no tunnelling, diffusion or count of equivalent paths. Where two fragments meet, a constant is per site, and is to be multiplied by both coverages. The adsorbate's atoms vibrate harmonically on a rigid slab, with imaginary modes and those under 50 cm⁻¹ raised to that, which understates the entropy of what is loosely bound.", "°C": [200, 300, 400], "forward": {"rev-vdW-DF2_zero_point_change_to_the_top_eV": -0.18, "rev-vdW-DF2_prefactor_over_the_top_at_300_°C_per_s": "1.1e+12", "log10_rate_constant_per_s": {"rev-vdW-DF2": [0.5, 2.6, 4.0], "r²SCAN+rVV10": [0.0, 2.2, 3.7], "optB88-vdW": [-0.2, 1.9, 3.5], "RPBE": [-3.1, -0.4, 1.5], "range": [3.6, 3.0, 2.5], "range_without_RPBE": [0.7, 0.7, 0.5]}}, "backward": {"rev-vdW-DF2_zero_point_change_to_the_top_eV": -0.06, "rev-vdW-DF2_prefactor_over_the_top_at_300_°C_per_s": "6.8e+12", "log10_rate_constant_per_s": {"rev-vdW-DF2": [-1.9, 0.7, 2.6], "r²SCAN+rVV10": [-3.5, -0.6, 1.4], "optB88-vdW": [-2.2, 0.5, 2.3], "RPBE": [-4.2, -1.2, 1.0], "range": [2.3, 1.9, 1.6], "range_without_RPBE": [1.6, 1.3, 1.2]}}}, "in_rev-vdW-DF2": {"apart": {"CH3CH2CH2*": "C to 1 Si", "CH3CHCH2*": "C to 1 Si (×2)", "H*": "H to 1 Mo and 1 Si"}, "along_the_path": {"before": {"eV_against_the_top_on_the_structures_mesh": -1.01, "parting_C4–H6_Å": 1.14, "bonded": "C to 1 Si; H to 1 Mo"}, "top": {"eV_against_the_top_on_the_structures_mesh": 0.0, "parting_C4–H6_Å": 1.77, "bonded": "C to 1 Si; C to 1 Mo; H to 1 Mo and 1 Si"}, "after": {"eV_against_the_top_on_the_structures_mesh": -0.08, "parting_C4–H6_Å": 2.18, "bonded": "C to 1 Si; C to 1 Mo; H to 1 Mo and 1 Si"}}, "at_the_top": {"bonds_to_the_slab_Å": {"C1–Si(s)": [1.91], "C4–Mo(s)": [2.47], "H6–Mo(s)": [1.78], "H6–Si(s)": [1.89]}, "own_bonds_Å": {"C1–C4": 1.51, "C4–C7": 1.53}, "bader_charge_e": -1.05, "bader_charges_e": {"C1": -0.64, "C4": -0.19, "C7": 0.02}, "work_function_eV": {"clean": 5.07, "with_it": 4.59}, "d_band_centre_of_the_bonded_atoms_when_clean_eV": -0.1, "largest_move_of_a_slab_atom_Å": 0.78, "wavenumbers_cm-1": "688i 99 158 179 224 240 312 388 497 603 710 872 909 979 1010 1077 1122 1171 1294 1350 1378 1416 1427 1707 2872 2894 2900 2950 2952 2965", "structure_Å": "C1 0.00 0.00 1.62; H2 -0.11 -0.74 2.44; H3 -0.33 0.97 2.01; C4 1.44 0.06 1.14; H5 1.74 -0.93 0.77; H6 1.67 1.70 0.52; C7 2.38 0.46 2.27; H8 2.29 -0.25 3.10; H9 3.44 0.46 1.94; H10 2.16 1.47 2.66; Si(s) -1.20 -0.51 0.22; Mo(s) 1.64 1.03 -1.12; Si(s) 2.62 3.25 0.02"}}, "notes_on_the_results": {"doubts": ["The top moves an atom of the slab by 0.78 Å, so it doesn't simply lie on the face as that was cut."]}, "run_times": ["a search for a fragment's poses with the learned potential PET-MAD (70 atoms): 430 s on 16 vCPUs (AMD EPYC).", "a search for a step's saddles with the learned potential PET-MAD (70 atoms): 788 s on 16 vCPUs (Intel Xeon).", "rev-vdW-DF2 search for a saddle and its ends in our DFT code, with the learned potential PET-MAD choosing the steps (70 atoms): 287 s on 16 vCPUs (AMD EPYC).", "rev-vdW-DF2 relaxation of a slab in our DFT code (60 atoms): 35 s on 16 vCPUs (Intel Xeon).", "rev-vdW-DF2 single point on a slab in our DFT code, with a search for lower electronic states, 3 runs (60 to 70 atoms): 21 to 165 s each on 16 vCPUs (AMD EPYC, Intel Xeon).", "r²SCAN+rVV10 single point on a slab in our DFT code, with a search for lower electronic states, 2 runs (60 to 70 atoms): 94 to 242 s each on 16 vCPUs (AMD EPYC, Intel Xeon).", "optB88-vdW single point on a slab in our DFT code, with a search for lower electronic states, 2 runs (60 to 70 atoms): 38 to 53 s each on 16 vCPUs (Intel Xeon).", "RPBE single point on a slab in our DFT code, with a search for lower electronic states, 2 runs (60 to 70 atoms): 33 to 80 s each on 16 vCPUs (Intel Xeon).", "searches for saddles and their ends with a learned potential, and not DFT (70 atoms): 22 s on one shared H100.", "rev-vdW-DF2 force constants of an adsorbate by finite differences in our DFT code, 2 runs (70 atoms): 261 to 270 s each on 16 vCPUs (AMD EPYC)."]}